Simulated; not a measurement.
{"series": "surface segregation, as the strain changes (dopant: P; its sublattice: anion sites; crystal: GaAs; face: (001)-c(4×4)β; cover: none)", "what_changes": "the strain", "about": "These values are gathered from the members' own records, and the series may have further members that aren't given here. A pair of members is compared in the methods that have both. The methods disagree on it if two put it in opposite orders, each by more than any stated margin, and it's otherwise too close to tell if one is within that margin. Signs are counted likewise. A percentage is null where the mean size is within the margin. Agreement between methods doesn't show that they're right.", "quantities": [{"quantity": "the segregation energy from a deep layer to the lowest site in the outermost layer of the atoms that it replaces, with any cover left in place, in eV", "methods_and_checks": ["Plane-wave PAW DFT on slabs in the DFT code, with no zero-point terms. The structures were relaxed with r²SCAN+rVV10, and any other method is a single point on those. This sort of step missed our check against measurements. Against 6 measured segregation enthalpies on Si(001) and Ge(001), r²SCAN+rVV10 was off by 0.29 eV on average (53% of their mean size), and too low in 4. On the same structures the error was 0.30 eV (53%) in HSE06-D3(BJ), 0.26 eV (47%) in rev-vdW-DF2, 0.28 eV (51%) in RPBE. Of 9 differences over 0.3 eV between those cases, r²SCAN+rVV10 had the right sign in 8, and was off by 0.39 eV (72%) on average. The references are all one laboratory's, from growth that may not have reached equilibrium, and no compound was checked. RPBE has no dispersion term, so can put a state that dispersion binds, as it does a large adsorbed molecule, far too high. The methods' agreement is therefore also counted without it. "], "members": [{"member": "strained by −3.0% in its plane", "r²SCAN+rVV10": 0.45, "HSE06-D3(BJ)": 0.43, "rev-vdW-DF2": 0.47, "RPBE": 0.48}, {"member": "none", "r²SCAN+rVV10": 0.39, "HSE06-D3(BJ)": 0.38, "rev-vdW-DF2": 0.41, "RPBE": 0.42, "ωB97M-V": 0.37}, {"member": "strained by +3.0% in its plane", "r²SCAN+rVV10": 0.34, "HSE06-D3(BJ)": 0.33, "rev-vdW-DF2": 0.36, "RPBE": 0.36, "ωB97M-V": 0.33}], "agreement": {"margin": 0.03, "all methods but RPBE": {"on_each_member's_sign": {"agree": 3, "disagree": 0}, "on_each_pair's_order": {"agree": 3, "disagree": 0}}, "all methods": {"on_each_member's_sign": {"agree": 3, "disagree": 0}, "on_each_pair's_order": {"agree": 3, "disagree": 0}}, "HSE06-D3(BJ) against r²SCAN+rVV10": {"on_each_member's_sign": {"agree": 3, "disagree": 0}, "on_each_pair's_order": {"agree": 3, "disagree": 0}, "mean_difference": -0.0133, "mean_absolute_difference_as_percent_of_the_mean_size": 3.4, "mean_absolute_difference_in_changes_between_members_as_percent_of_their_mean_size": 9.1}, "rev-vdW-DF2 against r²SCAN+rVV10": {"on_each_member's_sign": {"agree": 3, "disagree": 0}, "on_each_pair's_order": {"agree": 3, "disagree": 0}, "mean_difference": 0.02, "mean_absolute_difference_as_percent_of_the_mean_size": 5.1, "mean_absolute_difference_in_changes_between_members_as_percent_of_their_mean_size": 0.0}, "ωB97M-V against r²SCAN+rVV10": {"on_each_member's_sign": {"agree": 2, "disagree": 0}, "on_each_pair's_order": {"agree": 1, "disagree": 0}, "mean_difference": -0.015, "mean_absolute_difference_as_percent_of_the_mean_size": 4.1, "mean_absolute_difference_in_changes_between_members_as_percent_of_their_mean_size": 20.0}, "RPBE against r²SCAN+rVV10": {"on_each_member's_sign": {"agree": 3, "disagree": 0}, "on_each_pair's_order": {"agree": 3, "disagree": 0}, "mean_difference": 0.0267, "mean_absolute_difference_as_percent_of_the_mean_size": 6.8, "mean_absolute_difference_in_changes_between_members_as_percent_of_their_mean_size": 9.1}}}, {"quantity": "the segregation energy from a deep layer to the lowest site in the second outermost layer of the atoms that it replaces, with any cover left in place, in eV", "methods_and_checks": ["Plane-wave PAW DFT on slabs in the DFT code, with no zero-point terms. The structures were relaxed with r²SCAN+rVV10, and any other method is a single point on those. This sort of step missed our check against measurements. Against 6 measured segregation enthalpies on Si(001) and Ge(001), r²SCAN+rVV10 was off by 0.29 eV on average (53% of their mean size), and too low in 4. On the same structures the error was 0.30 eV (53%) in HSE06-D3(BJ), 0.26 eV (47%) in rev-vdW-DF2, 0.28 eV (51%) in RPBE. Of 9 differences over 0.3 eV between those cases, r²SCAN+rVV10 had the right sign in 8, and was off by 0.39 eV (72%) on average. The references are all one laboratory's, from growth that may not have reached equilibrium, and no compound was checked. RPBE has no dispersion term, so can put a state that dispersion binds, as it does a large adsorbed molecule, far too high. The methods' agreement is therefore also counted without it. "], "members": [{"member": "strained by −3.0% in its plane", "r²SCAN+rVV10": 0.1, "HSE06-D3(BJ)": 0.09, "rev-vdW-DF2": 0.12, "RPBE": 0.12}, {"member": "none", "r²SCAN+rVV10": 0.1, "HSE06-D3(BJ)": 0.09, "rev-vdW-DF2": 0.11, "RPBE": 0.11, "ωB97M-V": 0.08}, {"member": "strained by +3.0% in its plane", "r²SCAN+rVV10": 0.1, "HSE06-D3(BJ)": 0.09, "rev-vdW-DF2": 0.1, "RPBE": 0.1, "ωB97M-V": 0.08}], "agreement": {"margin": 0.03, "all methods but RPBE": {"on_each_member's_sign": {"agree": 3, "disagree": 0}, "on_each_pair's_order": {"agree": 0, "disagree": 0, "too_close_to_tell": 3}}, "all methods": {"on_each_member's_sign": {"agree": 3, "disagree": 0}, "on_each_pair's_order": {"agree": 0, "disagree": 0, "too_close_to_tell": 3}}, "HSE06-D3(BJ) against r²SCAN+rVV10": {"on_each_member's_sign": {"agree": 3, "disagree": 0}, "on_each_pair's_order": {"agree": 0, "disagree": 0, "too_close_to_tell": 3}, "mean_difference": -0.01, "mean_absolute_difference_as_percent_of_the_mean_size": 10.0, "mean_absolute_difference_in_changes_between_members_as_percent_of_their_mean_size": null}, "rev-vdW-DF2 against r²SCAN+rVV10": {"on_each_member's_sign": {"agree": 3, "disagree": 0}, "on_each_pair's_order": {"agree": 0, "disagree": 0, "too_close_to_tell": 3}, "mean_difference": 0.01, "mean_absolute_difference_as_percent_of_the_mean_size": 10.0, "mean_absolute_difference_in_changes_between_members_as_percent_of_their_mean_size": null}, "ωB97M-V against r²SCAN+rVV10": {"on_each_member's_sign": {"agree": 2, "disagree": 0}, "on_each_pair's_order": {"agree": 0, "disagree": 0, "too_close_to_tell": 1}, "mean_difference": -0.02, "mean_absolute_difference_as_percent_of_the_mean_size": 20.0, "mean_absolute_difference_in_changes_between_members_as_percent_of_their_mean_size": null}, "RPBE against r²SCAN+rVV10": {"on_each_member's_sign": {"agree": 3, "disagree": 0}, "on_each_pair's_order": {"agree": 0, "disagree": 0, "too_close_to_tell": 3}, "mean_difference": 0.01, "mean_absolute_difference_as_percent_of_the_mean_size": 10.0, "mean_absolute_difference_in_changes_between_members_as_percent_of_their_mean_size": null}}}]}